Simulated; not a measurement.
{"formula": "ZnP2", "space_group": "P4_32_12", "property": "lattice thermal conductivity", "of": {"temperature_K": 300}, "method": {"name": "the phonons' Boltzmann equation with three-phonon, four-phonon and isotope scattering, and wave-like tunnelling between branches, on forces from r²SCAN", "program": "The DFT code, phono3py 4.13 and FourPhonon 1.3, with our own scripts for the force constants", "known_error": "In our test of r²SCAN near 300 K on 44 crystals that are bonded in three dimensions, it lay typically 13% above single crystals' measured values and 50% above polycrystals', and one in ten was off by a factor of 2."}, "notes": ["The conductivity is a mean over directions, for the perfect lattice as it is at 0 K, whether or not that survives to this temperature.", "The force constants were fitted to the forces in 58 randomly displaced supercells, with Born charges found by perturbation theory with r²SCAN.", "The strongest bonds set the cubic forces' share, which says little of a loosely held atom.", "The carriers' medians are weighted by the heat that each mode carries, and that of the free path needn't be the product of the other two. These medians follow whichever modes still carry the heat, so more scattering can raise them.", "Branches are counted from the lowest at each wavevector.", "The phonons' mesh has 243 wavevectors, and a listed mode's share of the heat is that of all its equivalent wavevectors together. The modes nearest Γ also stand for the longer waves that the mesh misses, so their shares, and those of the lowest frequencies, depend on the mesh.", "Tunnelling between branches is in the conductivity, and is left out of the shares of the heat and of the medians. Tunnelling isn't calculated again for any figure in grains, with one isotope or without four-phonon scattering.", "The grains' walls are taken to scatter every phonon.", "Wavevectors q are in the reciprocal axes of the conventional cell.", "The remaining notes are on the crystal's structure and ground state.", "The gap in r²SCAN is typically 20 to 30% too narrow, by our tests."], "values": {"conductivity_W_per_m_K": 20, "conductivity_by_axis_W_per_m_K": {"a": 20, "b": 20, "c": 18}, "isotopically_pure_conductivity_W_per_m_K": 20, "conductivity_in_100_nm_grains_W_per_m_K": 5.2, "lattice_thermal_diffusivity_mm2_per_s": 11, "isochoric_heat_capacity_MJ_per_m3_K": 1.81, "heat_carriers": {"median_free_path_nm": 400, "median_speed_km_per_s": 3.2, "median_lifetime_ps": 120, "percent_of_heat_capacity_that_carries_half_the_heat": 0.4}, "frequency_below_which_heat_is_carried_cm-1": {"50%": 43, "90%": 84}, "percent_of_heat_by_frequency_cm-1": {"0 to 30": 16, "30 to 40": 25, "40 to 50": 12, "50 to 60": 20, "60 to 70": 6, "70 to 80": 8, "80 to 90": 5, "90 to 100": 3, "over 100": 5}, "percent_of_heat_by_branch": {"1": 33, "2": 25, "3": 16, "4": 5, "5": 9, "6": 2, "7 to 72": 10}, "modes_that_carry_the_most_heat": [{"branch": 1, "at": "q = (1/9, 0, 0)", "equivalent_wavevectors": 4, "frequency_cm-1": 26, "speed_km_per_s": 3.5, "lifetime_ps": 410, "percent_of_heat": 7.7}, {"branch": 3, "at": "q = (1/9, 0, 0)", "equivalent_wavevectors": 4, "frequency_cm-1": 43, "speed_km_per_s": 5.7, "lifetime_ps": 140, "percent_of_heat": 6.9}, {"branch": 1, "at": "q = (1/9, 0, 1/3)", "equivalent_wavevectors": 8, "frequency_cm-1": 31, "speed_km_per_s": 3.1, "lifetime_ps": 220, "percent_of_heat": 5.2}, {"branch": 5, "at": "q = (1/9, 0, 1/3)", "equivalent_wavevectors": 8, "frequency_cm-1": 58, "speed_km_per_s": 5.5, "lifetime_ps": 65, "percent_of_heat": 4.8}, {"branch": 1, "at": "q = (0, 0, 1/3)", "equivalent_wavevectors": 2, "frequency_cm-1": 20, "speed_km_per_s": 3.7, "lifetime_ps": 540, "percent_of_heat": 4.5}, {"branch": 2, "at": "q = (1/9, 0, 1/3)", "equivalent_wavevectors": 8, "frequency_cm-1": 38, "speed_km_per_s": 3.8, "lifetime_ps": 130, "percent_of_heat": 4.4}, {"branch": 2, "at": "q = (1/9, 0, 0)", "equivalent_wavevectors": 4, "frequency_cm-1": 31, "speed_km_per_s": 4.1, "lifetime_ps": 170, "percent_of_heat": 4.3}, {"branch": 2, "at": "q = (0, 0, 1/3)", "equivalent_wavevectors": 2, "frequency_cm-1": 23, "speed_km_per_s": 3.5, "lifetime_ps": 550, "percent_of_heat": 4.0}], "heat_capacity_weighted_anharmonic_linewidth_percent_of_frequency": 0.75, "cubic_forces_at_classical_thermal_displacements_percent_of_harmonic": 16, "four_phonon_percent_of_heat_carrying_phonons_scattering": 6, "tunnelling_percent_of_conductivity": 1}, "measured": ["Measured: thermal conductivity 14 W/(m K) (single crystal, 300 K)."], "structure": {"cell": {"a": 5.059, "c": 18.432}, "sites": [["Zn", "8b", 0.1374, 0.3457, 0.1991], ["P", "8b", 0.0087, 0.0178, 0.374], ["P", "8b", 0.1808, 0.6967, 0.441]], "relaxed_in": "r²SCAN", "starting_structure": "a measured one from the Crystallography Open Database"}, "ground_state": {"method": "r²SCAN", "program": "dft", "energy_above_hull_meV_per_atom": 0, "magnetic_order": "none"}, "notes_on_the_results": {"notes": ["The conductivity would be 6% higher without four-phonon scattering, and unchanged in the relaxation-time approximation.", "Our own correction for the longest sound waves, which phono3py's mesh samples poorly, gives 21% of the conductivity.", "A separate calculation of its harmonic spectrum, by frozen waves, found no imaginary mode at its own wavevectors."]}, "run_times": {"this_property": ["Drawing of randomly displaced supercells: 2 s on 4 vCPUs (AMD EPYC).", "r²SCAN single point, 62 runs: from 8 s (72 atoms, 6 k-points) to 32 s (120 atoms, 2×2×2 k-mesh) on 16 vCPUs, summing to 16 min.", "r²SCAN DFPT permittivity and Born charges with their ground state (24 atoms, 32 k-points, further k-points of its own for the field's response): 58 s on 16 vCPUs (AMD EPYC).", "phono3py and FourPhonon, phonon Boltzmann transport with three-phonon scattering and randomly sampled four-phonon processes, after a fit of force constants to given forces (24 atoms, 243 three-phonon q-points): 3.1 min on 16 vCPUs (Intel Xeon).", "Together these used 5.4 vCPU-hours."]}}